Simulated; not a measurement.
{"formula": "Mg3N2", "space_group": "Ia-3", "property": "point defect", "of": {"defect": "interstitial N"}, "method": {"name": "DD-RSH-CAM supercell at one k-point, with the atoms held where r²SCAN left them after a search in PBEsol, and corrected for its size", "program": "VASP 6.6.1, with our DFT code for the band gap and the permittivities, and pydefect 0.10.1 for the correction", "known_error": "This sort of defect wasn't checked systematically, but donors' levels deeper than 0.1 eV were 0.4 eV from measured ones on average, and anion vacancies' 0.2 eV."}, "notes": ["Only its likeliest places were calculated, so a lower one may have been missed.", "The remaining notes are on the crystal's structure and ground state.", "The gap in r²SCAN is typically 20 to 30% too narrow, by our tests."], "caution": "Some of these results are doubtful; see the notes after them.", "structure": {"cell": {"a": 9.932}, "sites": [["Mg", "48e", 0.0978, 0.139, 0.6323], ["N", "8a", 0, 0, 0], ["N", "24d", 0.2808, 0, 0.25]], "relaxed_in": "r²SCAN", "starting_structure": "a calculated one from the Materials Project"}, "values": {"stable_charges": null, "transition_levels": null}, "ground_state": {"method": "r²SCAN", "program": "our DFT code", "energy_above_hull_meV_per_atom": 0, "magnetic_order": "none"}, "notes_on_the_results": {"notes": ["Charges from +3 to −3 were calculated, in a supercell of 80 atoms whose images lie 9.9 Å apart. There, at one mean-value k-point, away from Γ, VASP relaxed 29 defect structures with PBEsol, and then, with r²SCAN, the best at each charge that the defect held. A relaxation stops, often at its first step in the second functional, once it is predicted to gain under 4 meV more in the first or 8 meV in the second, and that gain is counted. One that runs out of steps may have up to 50 meV left. The size correction (after Kumagai and Oba) uses a static permittivity of 9.7.", "VASP then ran DD-RSH-CAM on five of the defect's structures and on the perfect cell, with the atoms held. Those are the states that were stable in r²SCAN or might become so, and the hybrid hasn't tested any other charge. The valence-band top is the perfect cell's highest level, moved by r²SCAN's step from its k-point to the true top, and the gap of 3.3 eV is DD-RSH-CAM's by our DFT code. DD-RSH-CAM's share of exact exchange falls from 100% at short range to 20% at long range, which is the inverse of the crystal's electronic permittivity, and is half way between at 0.4 Å.", "Its levels in DD-RSH-CAM aren't settled, since at a charge of +2 a carrier has a wide orbital, which in so small a cell gains up to 0.4 eV too much by exchange with itself.", "Counting from the valence-band top, the study from r²SCAN's energies, in HSE06's gap of 2.8 eV, has (+1/0) at 1.83 eV; (0/−1) at 2.33 eV. That puts (+1/0) 0.92 eV and (0/−1) 0.43 eV below HSE06's conduction-band bottom.", "These further numbers aren't settled. By DD-RSH-CAM's own states, at +3, +2, +1, 0 and −1, (+2/+1) lies 0.02 eV above the valence-band top, (+1/0) lies 0.87 eV below the conduction-band bottom and (0/−1) lies 0.41 eV below the conduction-band bottom. The energy of so spread a hole depends on the cell. At its one k-point, the perfect crystal's highest filled level lies 0.03 eV below the valence-band top, and the hole gains up to 0.37 eV by exchange with itself."]}, "run_times": {"this_property": ["Our DFT code, r²SCAN DFPT permittivity and Born charges with their ground state (40 atoms, 32 k-points, 32-point k-mesh for the density and further k-points of its own for the field's response): 37 s on 16 vCPUs (AMD EPYC).", "Our DFT code, RPA@r²SCAN dielectric matrix at one q-point with its ground state (40 atoms, 1 k-point, 2,043 empty bands, 150 eV screening cutoff): 60 s on 16 vCPUs (AMD EPYC).", "Our DFT code, DD-RSH-CAM single point (40 atoms, 3×3×3 k-mesh): 71 s on 16 vCPUs (AMD EPYC).", "Our DFT code, DD-RSH-CAM's screened stand-in single point with band energies (40 atoms, 3×3×3 k-mesh, bands at 1 k-point): 87 s on 16 vCPUs (AMD EPYC).", "Our DFT code, r²SCAN single point (40 atoms, 3×3×3 k-mesh): 6 s on 4 vCPUs (Intel Xeon).", "Our DFT code, HSE06 single point with band energies (40 atoms, 3×3×3 k-mesh, bands at 1 k-point): 51 s on 16 vCPUs (AMD EPYC).", "Our DFT code, r²SCAN single point with band energies (40 atoms, 32 k-points, bands at 4 k-points): 11 s on 4 vCPUs (Intel Xeon).", "Our DFT code, r²SCAN DFPT Γ-point phonons, permittivity and Born charges with their ground state (40 atoms, 32 k-points, 32-point k-mesh for the density and further k-points of its own for the field's response): 98 s on 16 vCPUs (AMD EPYC).", "pydefect, finite-size charge corrections, 44 runs: 2 to 5 s each on 4 vCPUs, summing to 1.9 min.", "Its runs, timed or not, include those on the perfect crystal, and the semilocal search for the defect's structures."]}}